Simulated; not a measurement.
{"film": "amorphous In–Ga–Zn oxide (In:Ga:Zn = 2:3:1)", "defect": "a proton", "series": "Protons in whole cells of amorphous In–Ga–Zn oxides, from film to film", "method": "Plane-wave PAW DFT in our DFT code, at the one k-point (¼, ¼, ¼) and at the film's own fixed lattice. r²SCAN found the structures, with the middle of a smooth cutoff at 330 eV in the searches and then at 540 eV. HSE06, DD-PBE0 and HISS are single points at those structures, at 510 eV. DD-PBE0 has 1/ε∞ = 0.282 of exact exchange, by the film's calculated ε∞, and HISS is a double range-separated hybrid. An even number of electrons was relaxed without spin, and then tested for a lower magnetic state in r²SCAN, but not in the hybrids. \"HSE06, relaxed\" has each structure converged again in HSE06. The search alone was at the k-point (½, ½, ½). A site is named by the metals about its O in the perfect film. The proton was relaxed from three starts on every O, and from more on the lower ones, with no anneal of the film. The hydride was relaxed in holes throughout the cell, and again about the lowest. A minimum or a hop wasn't kept if its atoms that move over 0.5 Å are 20 or more, and form a chain across the cell, and so join their own images. A glass can relax for good when it's disturbed. So at low or limiting minima the defect was undone and the film relaxed, and any gain of over 0.05 eV was added back there, and at each minimum that is nearer to that film than to the first. That test can miss a gain, so a low site may still owe some of its depth to one. It can also find a gain that a form hadn't taken, which puts that form too high. H⁻ was also searched at a few single sites of the same cell, at (¼, ¼, ¼) and with its hops. The lowest of those forms count too where, after tests for a chain and for a gain, they lie clearly under the others in r²SCAN or in a hybrid's single point. At −1, H was also searched throughout the cell as a hydroxyl beside two electrons that metals trap, mostly by drawing two metals together as the O between them made way. That search was at (¼, ¼, ¼), and passed over any form whose undoing left the glass itself lower. Each such form has its own correction for images. It had no hops, so how fast it arises is unknown. Hops between those minima were then tried in rounds, the likeliest to carry the flow first, by nudged elastic bands or from guessed saddles, and each saddle was converged and relaxed down both sides. It gets the lesser of their gains, and lies no lower than either. A converged elastic band also joins its own ends, at its top, and a low one that failed to was run longer, with twice the images. A band can step over a narrow saddle or a gain, or pass through a minimum or a hop that spans the cell, and so may join its ends too low. The search paired only minima whose O lie within 3.5 Å in the perfect film, and tried at most two hops between two O. But the film can shift two O together, so a last stage also allowed pairs whose O lie further apart, and any hop that was guessed to be low. It tried those that were likely to lower the way across, in up to six rounds. The long-range barrier is the top of the lowest way that was found from a site to its own periodic image, over the cell's lowest site, without the zero-point energy. The diffusivity D is that of one defect in equilibrium on the whole periodic network, as the mean of three axes. The search aims at the lowest way in any direction, so D is often that of one channel, which repeats from cell to cell. Rates are from harmonic transition-state theory with quantum modes and no thermal expansion, times Skodje and Truhlar's tunnelling factor for a parabolic barrier. A prefactor is one saddle's rate divided by exp(−barrier/kT), so it includes the zero-point energy, which the barrier leaves out. Every method's rate has r²SCAN's prefactor, in which any other mode within 15 cm⁻¹ of zero counts as 15. The modes are the whole cell's, at the search's settings. A site's share of the time includes its vibrations' free energy, and a rate from the lowest site counts only for that site's share. Only the sites and saddles that matter most were converged at 540 eV, and have their own hybrids and modes. The rest keep the search's energies, moved as those moved on average, though a hybrid can reorder them by a few tenths of an eV. A linear fit of ours, of the hybrids' energies to interatomic distances, then picked any further minima of charge +1 that a hybrid might put under the lowest, and up to three of those were converged too. One was passed over if it lay in another relaxed film, or if its own or a neighbour's undoing showed a gain in r²SCAN, or by that fit one of over half its depth in a hybrid. No value is the fit's. It also picked saddles to converge, where their assumed heights made a hybrid's way across seem too low or too high. A step's free energy is never taken as lower than that of either end. Where unconverged minima more than halved D in that way, the weightiest were converged too. A missed hop would make D too low, and a missed deeper site too high. A real film also has rarer and deeper sites than one cell, and other defects that trap, so fewer defects should move more slowly there. A formation energy has the Fermi level at the same method's conduction edge, with the atoms at rest, counts O from ½O₂ and H from ½H₂, and has Kumagai and Oba's correction for a charge's images, as the mean over the cell's converged structures at that charge. The level is the Fermi level at which the lowest forms that were found at the two charges tie, wherever they lie in the cell. It's counted from that edge, so one in the gap is negative. D at the edge is for the Fermi level at the conduction edge, if the proton freely becomes the cell's lowest hydride or, where that was searched, its lowest hydroxyl beside two trapped electrons, which are assumed not to move. It counts H's own three modes in each. A hydride can in fact hop, which may raise it by several decades where the (+1/−1) level is in the gap, while a lower form at −1 would lower it. In, Ga and Zn count as bonded to O within 2.65, 2.35 and 2.5 Å, and to H within 2.45, 2.2 and 2.25. A bond to O is broken or made if it passes that by 0.15 Å on both sides.", "film's_making": "The film is modelled by 8 cubic, periodic and stoichiometric cells of 174 atoms, with no surface and no hydrogen of their own. A learned potential cooled each from a melt, at 10 K/ps from 1,900 to 700 K, at no pressure. r²SCAN relaxed the cells to zero pressure, though a cube keeps a shear stress of about 1 GPa, and aged them: it put a vacancy (neutral, and +2) or a proton at each O, or a hydride beside each metal atom, relaxed, undid that and relaxed again, and kept any form that was over 0.04 eV lower with no O–O or metal–metal bond. A wider search can still find lower ones. A sputtered or ALD film isn't made so, and its structure may differ.", "known_errors": "In six cells of different compositions, r²SCAN's search went on with more starts at every O and about 70% more hops, but within its limits on which minima it pairs. That moved the barrier by at most 0.04 eV (3%), and D at 300 °C by at most 0.4 of a decade. An anneal by a learned potential, of 32 ps at up to 900 K, then led to a deeper site in two, by 0.12 and 0.18 eV (9 and 15% of the barrier, and about a decade in D), or in all six, by up to 0.5, if changes that span the cell count. In 14 cells the lowest site and the two weightiest saddles were converged again in a cell eight times as large, in r²SCAN at the lower cutoff and with no new search. The heights of 27 saddles moved by 0.12 eV (root mean square; 9% of the mean barrier), and by up to 0.3, while 1 didn't converge. None of those cells was of lowered density. Some of a site's depth in a hybrid may be a gain of the film's that r²SCAN lacks. The remaining tests were of single hops in such films. At the full cutoff and with opposite finite differences, 12 hops' r²SCAN prefactors moved by 0.08 of a decade (root mean square; 20%), but the harmonic approximation itself wasn't tested. At the same structures, 31 r²SCAN barriers differed in VASP by 0.05 eV (root mean square; 6%). Against the RPA at the same structures, 36 barriers of defects with H were on average 12% lower in r²SCAN, and 7 to 8% in HSE06 and DD-PBE0, while HISS's scattered by 12%. For 24 of bare vacancies, the root mean square difference was 5% in HSE06 and DD-PBE0, 10% in r²SCAN and 14% in HISS.", "lab_check": "For H⁺ in crystalline In₂O₃, HSE06's diffusivity at 450 °C was 6 times the measured one, within our bar of 30 times, but its activation energy was 44% (0.21 eV) too high, which misses our bar of 25%. In amorphous InGaZnO₄, HSE06's diffusivity (a geometric mean of eight cells) was off from four measured ones by a factor of 12 (from the logarithms' root mean square), within the bar of 30, being about 12 times too low at 100 °C and 19 times too high at 400. Its activation energy was 54% (0.44 eV) over the slope through those four, which misses the bar of 25%, and the other methods' were 46 to 68% over. The search was widened after the first comparison, in which HSE06 had a factor of 14 and 61%. The four are from one study, by way of a later paper's figure, of films rich in H whose ratio we took to be 1:1:1, and don't lie on one line: deuterium's slope up to 200 °C is 0.89 eV, and H's from 300 °C is 1.29. In crystalline ZnO, where we set no bar as measured slopes disagree, HSE06's diffusivity at 300 °C was about 85 times two measured ones, which traps may lower. Models of films' anneals and transistors' drift that were built on like calculations have missed their tests against measurements.", "cell": {"name": "cell 4", "atoms": "In24 Ga36 Zn12 O102", "side_Å": 13.04, "film's_density_g/cm³": 5.81, "defects_per_cm³": "5e+20"}, "search": "456 relaxations and 363 tried hops (3 of them in the last stage) gave 312 minima and 284 saddles that were kept. Of those, 3 sites and 10 tops were converged at 540 eV and kept, which in r²SCAN at 300 °C have 100% of the defect's time and 77% of the resistance. The main ones are given.", "lowest_sites": [{"site": "O 147 (In2GaZn)", "hydrogen": [{"nearest_O_Å": 0.97, "next_O_Å": 2.36, "between_those_O_Å": 2.9, "nearest_O's_metals": "Zn at 2.01 Å (4 O), In at 2.28 Å (6 O), In at 2.30 Å (6 O)", "Bader_charge_e": 0.59}], "film's_change": {"furthest_move": "O by 0.88 Å", "move_over_0.5_Å": "4 O, 1 In and 2 Ga", "bonds_broken": "1 In–O and 3 Ga–O", "bonds_made": "4 In–O"}, "over_the_lowest_eV": {"r²SCAN": 0.0, "HSE06": 0.0, "DD-PBE0": 0.0, "HISS": 0.0, "HSE06, relaxed": 0.0}, "share_of_the_defect's_time_in_r²SCAN": {"100 °C": "32%", "400 °C": "31%"}}, {"site": "O 147 (In2GaZn)", "hydrogen": [{"nearest_O_Å": 0.969, "next_O_Å": 2.4, "between_those_O_Å": 2.89, "nearest_O's_metals": "Zn at 2.03 Å (4 O), In at 2.26 Å (5 O), In at 2.30 Å (6 O)", "Bader_charge_e": 0.59}], "film's_change": {"furthest_move": "O by 0.94 Å", "move_over_0.5_Å": "2 O and 1 In", "bonds_broken": "1 Ga–O", "bonds_made": "1 In–O and 1 Ga–O"}, "over_the_lowest_eV": {"r²SCAN": 0.02, "HSE06": 0.08, "DD-PBE0": 0.1, "HISS": 0.22, "HSE06, relaxed": 0.06}, "share_of_the_defect's_time_in_r²SCAN": {"100 °C": "68%", "400 °C": "67%"}}], "lowest_way_across_in_r²SCAN": {"steps": 20, "sites": "O 154 (InZn2), O 123 (Ga3), O 108 (Ga2), O 126 (InGa2), O 95 (Ga2Zn), O 167 (GaZn2), O 165 (InGaZn), O 75 (In2Zn), O 94 (InGaZn), O 73 (InGaZn), O 154 (InZn2)"}, "limiting_steps": [{"step": "the proton turns on its O", "top": "a saddle", "sites": ["Ga3"], "H_moves_Å": 1.28, "film's_change": {"furthest_move": "O by 0.49 Å"}, "hydrogen": [{"nearest_O_Å": 0.968, "next_O_Å": 1.91, "between_those_O_Å": 2.77, "nearest_O's_metals": "Ga at 1.89 Å (4 O), Ga at 1.94 Å (4 O)", "Bader_charge_e": 0.6}], "atoms_within_3.5_Å_of_the_moving_H_xyz": "H 0.00 0.00 0.00; O 0.24 0.46 -0.82; O -0.25 -1.67 0.89; O -0.52 1.17 1.68; Ga -1.46 -0.39 1.58; Ga 1.72 -0.61 -1.30; Ga -0.19 2.35 -0.71; O 2.45 -1.04 0.34; Zn 1.25 -1.43 2.11; O -2.93 -0.32 0.49; Ga -0.14 -3.19 -0.28; O -2.01 2.50 -0.60; O 1.25 -1.76 -2.65; O 2.77 0.77 -1.88; Zn -0.79 -1.53 -3.00", "imaginary_wavenumber_cm⁻¹": 231, "over_the_lowest_site_eV": {"r²SCAN": 1.25, "HSE06": 1.22, "DD-PBE0": 1.22, "HISS": 1.25, "HSE06, relaxed": 1.22}, "prefactor_from_r²SCAN's_lowest_site_THz": {"100 °C": 1.7, "200 °C": 1.8, "300 °C": 1.8, "400 °C": 1.8}, "share_of_the_network's_resistance_in_r²SCAN": {"100 °C": "84%", "400 °C": "42%"}}, {"step": "the proton turns on its O", "top": "a saddle", "sites": ["In2GaZn"], "H_moves_Å": 2.32, "film's_change": {"furthest_move": "Ga by 0.95 Å", "move_over_0.5_Å": "1 Ga and 1 In", "bonds_broken": "1 Ga–O", "bonds_made": "1 Ga–O"}, "hydrogen": [{"nearest_O_Å": 0.97, "next_O_Å": 2.17, "between_those_O_Å": 2.83, "nearest_O's_metals": "In at 2.06 Å (5 O), In at 2.32 Å (6 O)", "Bader_charge_e": 0.57}], "atoms_within_3.5_Å_of_the_moving_H_xyz": "H 0.00 0.00 0.00; O 0.36 0.51 -0.74; O -2.08 0.03 0.62; In 1.78 1.63 0.26; Ga -2.05 0.46 -1.22; O -1.29 -1.04 -1.91; In 0.80 -1.39 -1.99; O 1.72 0.36 1.95; O 2.33 -1.44 -0.47; O 0.47 -2.52 1.14; In 0.15 -0.95 2.69; O -0.74 2.73 0.98; Ga -1.97 1.56 1.86; O -1.73 2.14 -1.93; O -0.65 0.98 3.15; Ga -2.75 -1.61 1.20", "imaginary_wavenumber_cm⁻¹": 61, "over_the_lowest_site_eV": {"r²SCAN": 1.51, "HSE06": 1.57, "DD-PBE0": 1.61, "HISS": 1.77, "HSE06, relaxed": 1.57}, "prefactor_from_r²SCAN's_lowest_site_THz": {"100 °C": 27.0, "200 °C": 22.0, "300 °C": 20.0, "400 °C": 19.0}, "share_of_the_network's_resistance_in_r²SCAN": {"100 °C": "1%", "400 °C": "8%"}}, {"step": "the proton moves to another O", "top": "a saddle", "sites": ["InGaZn", "InZn2"], "H_moves_Å": 2.9, "film's_change": {"furthest_move": "Zn by 1.01 Å", "move_over_0.5_Å": "2 Zn", "bonds_broken": "2 Zn–O", "bonds_made": "2 Zn–O"}, "hydrogen": [{"nearest_O_Å": 1.113, "next_O_Å": 1.39, "between_those_O_Å": 2.5, "nearest_O's_metals": "Zn at 1.96 Å (4 O), Zn at 2.06 Å (5 O), In at 2.12 Å (5 O)", "Bader_charge_e": 0.61}], "atoms_within_3.5_Å_of_the_moving_H_xyz": "H 0.00 0.00 0.00; O -0.37 0.73 0.75; O 0.44 -1.08 -0.76; Zn 0.71 -0.41 1.93; Ga -0.82 -0.67 -2.14; O -2.32 -0.73 -0.95; In -2.48 0.57 0.71; O 2.22 1.47 0.01; Zn 0.39 2.65 0.68; O 0.55 0.46 -3.02; In 3.24 -0.37 -0.26; O 2.69 -0.90 1.75; O 0.24 -2.13 2.61", "imaginary_wavenumber_cm⁻¹": 342, "over_the_lowest_site_eV": {"r²SCAN": 1.31, "HSE06": 1.35, "DD-PBE0": 1.4, "HISS": 1.63, "HSE06, relaxed": 1.35}, "prefactor_from_r²SCAN's_lowest_site_THz": {"100 °C": 300.0, "200 °C": 130.0, "300 °C": 74.0, "400 °C": 51.0}, "share_of_the_network's_resistance_in_r²SCAN": {"100 °C": "4%", "400 °C": "7%"}, "sets_the_barrier_in": ["r²SCAN", "HSE06", "DD-PBE0", "HISS", "HSE06, relaxed"]}], "long-range_barrier_eV": {"r²SCAN": 1.31, "HSE06": 1.35, "DD-PBE0": 1.4, "HISS": 1.63, "HSE06, relaxed": 1.35}, "its_range_across_methods": {"eV": 0.31, "percent_of_their_mean": 22}, "that_barrier_plus_the_lowest_site's_formation_energy_eV": {"r²SCAN": 0.07, "HSE06": 0.28, "DD-PBE0": 0.71, "HISS": 0.71, "HSE06, relaxed": 0.33}, "level_(+1/−1)_between_the_lowest_forms,_with_H⁻_alone_at_−1,_from_the_conduction_edge_eV": {"r²SCAN": 1.02, "HSE06": 0.89, "DD-PBE0": 0.48, "HISS": 0.54, "HSE06, relaxed": 0.84}, "that_level_with_the_lower_of_H⁻_and_a_hydroxyl_beside_two_trapped_electrons_eV": {"r²SCAN": 0.69, "HSE06": 0.56, "DD-PBE0": 0.16, "HISS": 0.33, "HSE06, relaxed": 0.51}, "methods_agree_on_that_one's_sign": true, "diffusivity": {"100 °C": {"log10_of_D_in_cm²/s": {"r²SCAN": -19.4, "HSE06": -18.9, "DD-PBE0": -19.1, "HISS": -21.7, "HSE06, relaxed": -18.9}, "range_in_decades": 2.8, "log10_of_D_at_the_edge": "the same", "proton's_over_deuteron's_in_r²SCAN": 1.3}, "200 °C": {"log10_of_D_in_cm²/s": {"r²SCAN": -15.7, "HSE06": -15.4, "DD-PBE0": -15.5, "HISS": -17.4, "HSE06, relaxed": -15.4}, "range_in_decades": 2.0, "log10_of_D_at_the_edge": "the same", "proton's_over_deuteron's_in_r²SCAN": 1.4}, "300 °C": {"log10_of_D_in_cm²/s": {"r²SCAN": -13.4, "HSE06": -13.1, "DD-PBE0": -13.2, "HISS": -14.7, "HSE06, relaxed": -13.1}, "range_in_decades": 1.5, "log10_of_D_at_the_edge": "the same", "proton's_over_deuteron's_in_r²SCAN": 1.4}, "400 °C": {"log10_of_D_in_cm²/s": {"r²SCAN": -11.6, "HSE06": -11.5, "DD-PBE0": -11.6, "HISS": -12.7, "HSE06, relaxed": -11.5}, "range_in_decades": 1.2, "log10_of_D_at_the_edge": "the same", "proton's_over_deuteron's_in_r²SCAN": 1.4}}, "Arrhenius_fit_of_D": {"activation_energy_eV": {"r²SCAN": 1.28, "HSE06": 1.24, "DD-PBE0": 1.26, "HISS": 1.5, "HSE06, relaxed": 1.24}, "log10_of_D0_in_cm²/s": {"r²SCAN": -2.1, "HSE06": -2.2, "DD-PBE0": -2.2, "HISS": -1.4, "HSE06, relaxed": -2.2}}, "notes": ["The defect was undone at 40 minima of charge +1, and the film gained under 0.05 eV at each."], "run_times": ["rough r²SCAN relaxations of a search, in our DFT code, 46 runs (174 atoms): 8 to 19 s each on one H200.", "rough r²SCAN searches for saddles, from guesses or nudged elastic bands, with their descents, in our DFT code, 120 runs (175 atoms): 30 to 135 s each on one H200.", "rough r²SCAN nudged elastic bands with twice the images, and their saddles and descents, in our DFT code, 2 runs (175 atoms): 30 to 69 s each on one H200.", "rough r²SCAN searches for saddles, from guesses or nudged elastic bands, with their descents, in our DFT code, 3 runs (175 atoms): 212 to 331 s each on 8 vCPUs (Intel Xeon).", "r²SCAN relaxation and single point, in our DFT code, 5 runs (175 atoms): 13 to 22 s each on one H200.", "single points in HSE06, DD-PBE0, HISS, with the search for lower states, in our DFT code, 13 runs (175 atoms): 38 to 61 s each on one H200.", "HSE06 relaxation and single point, in our DFT code, 5 runs (175 atoms): 24 to 35 s each on one H200.", "the whole cell's rough r²SCAN force constants, by finite differences, in our DFT code, 11 runs (175 atoms): 128 to 260 s each on one H200.", "r²SCAN saddle search and single point, in our DFT code, 8 runs (175 atoms): 13 to 23 s each on one H200.", "HSE06 saddle search and single point, in our DFT code, 8 runs (175 atoms): 30 to 88 s each on one H200.", "the molecule H₂ in each method, in our DFT code (2 atoms): 59 s on one H200."]}